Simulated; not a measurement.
{"guest": "B", "face": "Al₃Sc(111)", "about": "B in place of Al, from the face inwards. That bears on whether it gathers at the face of a growing film of Al3Sc, or is buried in it. The face was cut from the crystal with a = 4.09 Å, with Al and Sc outermost.", "method": "Plane-wave PAW DFT in VASP 6.6.1, with its usual datasets at 450 eV. rev-vdW-DF2 made the structures, from the proposals of the learned potential PET-MAD. RPBE, BEEF-vdW and r²SCAN+rVV10 are single points on those, with all lengths scaled to each one's own lattice. The face is an ideal one, in a small cell with no other defect, and energies are electronic unless they say otherwise. The slab is Al54Sc18, 12.0 Å thick with its lowest 24 atoms held, in a cell of 0.87 nm² by 25.3 Å. Its k-mesh is 2×2 shifted for structures and 4×4 shifted for energies, which are extrapolated from a Gaussian smearing of 0.2 eV, and have a dipole correction. The slab's runs have no spin, and each state was tested for a magnet from one start in rev-vdW-DF2. Against rev-vdW-DF2's, lengths are +1.1% in RPBE, +0.1% in BEEF-vdW, -0.3% in r²SCAN+rVV10. The guest is counted from BH3 less 3/2 H2, in the gas, and the atom that it replaces from solid Al, which needn't be in equilibrium with this compound.", "search": "One Al atom was replaced in each of 3 of its planes. At each site, PET-MAD relaxed 32 starts up to 1.5 Å off the site, and DFT the lowest one or two that stayed within 2.4 Å of it and left the other atoms on theirs. Any structure in which whole planes of the film had slid was set aside, even if lower, since these values are for the unfaulted film. The guest may be lower between the atoms, on top of the face, or where a neighbour has filled the site, none of which is sought here, and nor is any barrier.", "known_errors": ["Our check against measurements, mostly quoted ones, had only lone atoms in pure metals, with no halogen and only two on a lattice site. It added the interstitials' zero-point energies. For the deepest H's energy against the enthalpy of solution in the bulk, in 14 cases (H), rev-vdW-DF2 was off by a mean 0.11 eV (24% of their mean size), and by 21% in the changes between them, which met our mark. The first figure is 42% in RPBE, 52% in BEEF-vdW and 23% in r²SCAN+rVV10. For the face's state against the deepest, beside the enthalpy of segregation, in 15 cases (C, S, Si and H), rev-vdW-DF2 was off by a mean 0.29 eV (23% of their mean size), and by 56% in the changes between them, which missed our mark. The first figure is 25% in RPBE, 25% in BEEF-vdW and 30% in r²SCAN+rVV10. Those on a lattice site were off by 0.70 eV (50%) and 0.75 eV (79%), against measurements that we had marked beforehand as weak.", "In random samples, the differences between a case's states and tops moved by a mean 0.01 eV (1% of their mean size) and at most 0.10 eV, in 174 cases, with two more k-points each way in rev-vdW-DF2. Lone atoms' formation energies then moved by a mean 0.01 eV (1% of their mean size) and at most 0.14 eV, in 171 cases. The Bader charges' grid wasn't tested.", "Our DFT code, a second code with its own datasets, differed on the energies between states and tops by a mean 0.02 eV (1% of their mean size) and at most 0.14 eV, in 122 cases, and in r²SCAN+rVV10 by a mean 0.02 eV (1% of their mean size) and at most 0.15 eV, in 122 cases. It didn't repeat the formation energies.", "On lattice sites, a larger slab moved those differences in rev-vdW-DF2 by a mean 0.11 eV (13% of their mean size) and at most 0.53 eV, in 18 cases, and the formation energies by a mean 0.09 eV (5% of their mean size) and at most 0.59 eV, in 20 cases.", "Between the atoms, a larger slab moved those differences in rev-vdW-DF2 by a mean 0.08 eV (4% of their mean size) and at most 0.37 eV, in 9 cases, and the formation energies by a mean 0.05 eV (4% of their mean size) and at most 0.20 eV, in 9 cases.", "With three times the starts, on the same potential, 1 of 119 states and 1 of 15 tops were new or over 0.05 eV lower."], "sites": [{"site_under_the_outermost_atoms_Å": 0.0, "the_guest_lies": "beside or over the vacancy, rather than in it", "formation_energy_eV": {"rev-vdW-DF2": 0.73, "RPBE": 0.97, "BEEF-vdW": 0.88, "r²SCAN+rVV10": 0.77, "range": "0.24 eV, 29% of their mean size", "signs": "agree"}, "energy_over_that_at_4.9_Å_eV": {"rev-vdW-DF2": -0.24, "RPBE": -0.29, "BEEF-vdW": -0.34, "r²SCAN+rVV10": -0.37, "range": "0.13 eV, 42% of their mean size", "signs": "agree"}, "in_rev-vdW-DF2": {"move_off_the_site_Å": 0.89, "height_over_the_clean_face's_outermost_atoms_Å": -0.8, "nearest_neighbours_Å": {"Al": [2.32, 2.32, 2.46, 2.46], "Sc": [2.55, 2.79, 2.8]}, "bader_charge_e": -2.12, "largest_move_of_a_film_atom_Å": 0.26, "it_and_its_neighbours_Å": "B 0.00 0.00 -0.80; Al -1.00 1.09 -2.58; Al 1.44 -0.32 -2.58; Al -0.16 2.37 -0.16; Al 2.13 1.05 -0.16; Sc -1.01 -1.76 -2.34; Sc -2.59 0.91 -0.26; Sc 2.08 -1.79 -0.26"}}, {"site_under_the_outermost_atoms_Å": 2.5, "the_guest_lies": "in the site", "formation_energy_eV": {"rev-vdW-DF2": 0.85, "RPBE": 1.13, "BEEF-vdW": 1.09, "r²SCAN+rVV10": 0.99, "range": "0.28 eV, 28% of their mean size", "signs": "agree"}, "energy_over_that_at_4.9_Å_eV": {"rev-vdW-DF2": -0.12, "RPBE": -0.13, "BEEF-vdW": -0.13, "r²SCAN+rVV10": -0.15, "range": "0.03 eV, 23% of their mean size", "signs": "agree"}, "in_rev-vdW-DF2": {"move_off_the_site_Å": 0.73, "height_over_the_clean_face's_outermost_atoms_Å": -2.14, "nearest_neighbours_Å": {"Al": [2.39, 2.39, 2.5, 2.51], "Sc": [2.63, 2.83, 2.83, 2.84]}, "bader_charge_e": -1.9, "largest_move_of_a_film_atom_Å": 0.38, "it_and_its_neighbours_Å": "B 0.00 0.00 -2.14; Al -2.16 -0.96 -2.48; Al 0.25 -2.35 -2.47; Al -1.36 0.39 -0.08; Al 1.02 -0.99 -0.07; Sc 1.04 1.80 -0.53; Sc -2.07 1.88 -2.57; Sc 2.66 -0.85 -2.57; Sc -0.49 -0.85 -4.81"}}, {"site_under_the_outermost_atoms_Å": 4.9, "the_guest_lies": "in the site", "formation_energy_eV": {"rev-vdW-DF2": 0.97, "RPBE": 1.26, "BEEF-vdW": 1.21, "r²SCAN+rVV10": 1.14, "range": "0.29 eV, 25% of their mean size", "signs": "agree"}, "in_rev-vdW-DF2": {"move_off_the_site_Å": 0.51, "height_over_the_clean_face's_outermost_atoms_Å": -5.22, "nearest_neighbours_Å": {"Al": [2.5, 2.5, 2.52, 2.52], "Sc": [2.64, 2.82, 2.82, 2.85]}, "bader_charge_e": -1.72, "largest_move_of_a_film_atom_Å": 0.28, "it_and_its_neighbours_Å": "B 0.00 0.00 -5.22; Al -0.20 2.48 -5.01; Al 2.25 1.07 -5.01; Al -0.98 1.08 -7.28; Al 1.43 -0.31 -7.28; Sc 0.54 0.94 -2.81; Sc -2.62 1.00 -4.94; Sc 2.17 -1.77 -4.94; Sc -1.01 -1.76 -7.22"}}], "run_times": ["rev-vdW-DF2 single points on a crystal at several volumes in VASP, 2 runs (1 to 4 atoms): 364 to 396 s each on 16 vCPUs (AMD EPYC).", "RPBE single points on a crystal at several volumes in VASP, 2 runs (1 to 4 atoms): 19 to 30 s each on 16 vCPUs (AMD EPYC).", "BEEF-vdW single points on a crystal at several volumes in VASP, 2 runs (1 to 4 atoms): 347 to 408 s each on 16 vCPUs (AMD EPYC).", "r²SCAN+rVV10 single points on a crystal at several volumes in VASP, 2 runs (1 to 4 atoms): 100 to 170 s each on 16 vCPUs (AMD EPYC).", "a search with the learned potential PET-MAD, 4 runs (72 atoms): 54 to 104 s each on 16 vCPUs (AMD EPYC, Intel Xeon).", "rev-vdW-DF2 relaxation of a slab in VASP, with the learned potential PET-MAD choosing the steps, 7 runs (72 atoms): 397 to 523 s each on 16 vCPUs (AMD EPYC).", "rev-vdW-DF2 single point on a slab in VASP, with Bader's charges by critic2, 6 runs (72 atoms): 376 to 860 s each on 16 vCPUs (AMD EPYC).", "RPBE, BEEF-vdW and r²SCAN+rVV10 single points on a slab in VASP, 4 runs (72 atoms): 2,638 to 3,068 s each on 16 vCPUs (AMD EPYC, Intel Xeon).", "rev-vdW-DF2 test for spin in VASP, 4 runs (72 atoms): 720 to 3,263 s each on 16 vCPUs (AMD EPYC).", "rev-vdW-DF2 relaxation of a molecule, and its single points in four functionals, in VASP, 2 runs (2 to 4 atoms): 132 to 462 s each on 16 vCPUs (AMD EPYC)."]}